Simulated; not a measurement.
{"formula": "Ga3AlAs4", "space_group": "P-43m", "property": "point defect", "of": {"defect": "Si on Ga's site"}, "method": {"name": "DD-RSH-CAM supercell at one k-point, with the atoms relaxed from where r²SCAN left them after a search in PBEsol, and corrected for its size, with r²SCAN's changes of energy in a larger supercell of 96 atoms", "program": "VASP 6.6.1, with our DFT code for the band gap and the permittivities, and pydefect 0.10.1 for the correction", "known_error": "Seventeen donors' levels were 0.19 eV from measured ones on average, but the six deeper than 0.1 eV were 0.4 off and the worst 1.7; those tests had no larger supercell and no relaxation in the hybrid."}, "notes": ["Charges from +1 to −1 were calculated, in a supercell of 48 atoms whose images lie 9.8 Å apart. There, at one mean-value k-point, away from Γ, VASP relaxed nine defect structures with PBEsol, and then, with r²SCAN, the best at each charge that the defect held. A relaxation stops, often at its first step in the second functional, once it is predicted to gain under 4 meV more in the first or 8 meV in the second, and that gain is counted. One that runs out of steps may have up to 50 meV left. The size correction (after Kumagai and Oba) uses a static permittivity of 12.6.", "VASP then relaxed the perfect cell and three of the defect's structures in DD-RSH-CAM, on the same lattice. The perfect cell's atoms moved by up to 0.01 Å, which gained 0.01 eV, and the defect's structures were given the same moves beforehand. The valence-band top is the perfect cell's highest level, moved by r²SCAN's step from its k-point to the true top, and the gap of 1.8 eV is DD-RSH-CAM's by our DFT code. DD-RSH-CAM's share of exact exchange falls from 100% at short range to 9% at long range, which is the inverse of the crystal's electronic permittivity, and is half way between at 0.4 Å.", "A DX centre isn't ruled out, since the search has missed that deep state of charge −1 in other such donors. Only the nearest neighbours are listed, so longer bonds may be left out.", "A shallow level's depth isn't the hybrid's own, since the model takes its mass and permittivity from the study in r²SCAN.", "The remaining notes are on the crystal's structure and ground state.", "The gap in r²SCAN is typically 20 to 30% too narrow, by our tests."], "structure": {"cell": {"a": 5.671}, "sites": [["Ga", "3c", 0, 0.5, 0.5], ["Al", "1a", 0, 0, 0], ["As", "4e", 0.2498, 0.2498, 0.2498]], "relaxed_in": "r²SCAN", "starting_structure": "an ordered model of a disordered alloy, made by putting other elements into a structure from the Materials Project or the Crystallography Open Database and relaxing it with the learned potential PET-OMat"}, "values": {"host_band_gap_eV": 1.84, "stable_charges": [1, 0], "transition_levels": [{"charges": "+1/0", "above_valence_band_eV": 1.84, "below_conduction_band_eV": 0.0, "kind": "shallow donor"}]}, "ground_state": {"method": "r²SCAN", "program": "our DFT code", "energy_above_hull_meV_per_atom": 3, "magnetic_order": "none"}, "notes_on_the_results": {"notes": ["With r²SCAN, VASP also relaxed the states that are stable or nearly so in a larger supercell, of 96 atoms whose images lie 13.9 Å apart, and corrected them likewise. That changed their energies by +0.01 eV at +1. DD-RSH-CAM wasn't run in that cell, and its energies at those charges are given the same changes.", "As the Fermi level rises through the gap, the defect's charge goes from +1 to 0. (+1/0) is shallow: no deeper state of its electron was found, and a hydrogen-like model with a calculated band mass of 0.099 free-electron masses binds it by under 0.01 eV. No negative state was found to be stable in the gap (though the crossing (+1/−1) lies only 0.19 eV inside the conduction band).", "Counting from the valence-band top, the study from r²SCAN's energies, in HSE06's gap of 1.7 eV, has (+1/0) shallow, under 0.01 eV from the conduction-band bottom by a hydrogen-like model.", "At a charge of +1, it has 4 As at 2.38 Å, where Ga had 4 As at 2.46 Å.", "At a charge of −1 it can rearrange, but the best such structure that was found misses being stable by 0.39 eV where it comes nearest: it has 3 As at 2.39 Å and 1 Al at 2.80 Å, where Ga had 4 As at 2.46 Å, and lies 1.3 Å off the site.", "In DD-RSH-CAM some of the charge is in a band at a charge of 0, so that state is left out.", "The defect's own relaxation in DD-RSH-CAM gained 0.01 eV at +1 and 0.02 eV at −1.", "These further numbers aren't settled. A state at a charge of 0 isn't counted, since some of the charge is in a band. If it is counted, then by DD-RSH-CAM's own states, at +1, 0 and −1, (+1/0) lies 0.09 eV inside the conduction band. The energy of so spread an electron depends on the cell. At its one k-point, the perfect crystal's lowest empty level lies 0.56 eV above the conduction-band bottom, and the electron gains up to 0.17 eV by exchange with itself."]}, "run_times": {"this_property": ["Our DFT code, r²SCAN DFPT permittivity and Born charges with their ground state (8 atoms, 128 k-points, 432-point k-mesh for the density and further k-points of its own for the field's response): 56 s on 4 vCPUs (AMD EPYC).", "Our DFT code, RPA@r²SCAN dielectric matrix at one q-point with its ground state (8 atoms, 4 k-points, 761 empty bands, 150 eV screening cutoff): 10 s on 16 vCPUs (Intel Xeon).", "Our DFT code, DD-RSH-CAM single point (8 atoms, 5×5×5 k-mesh): 26 s on 16 vCPUs (AMD EPYC).", "Our DFT code, DD-RSH-CAM's screened stand-in single point with band energies (8 atoms, 5×5×5 k-mesh, bands at 1 k-point): 29 s on 16 vCPUs (AMD EPYC).", "Our DFT code, r²SCAN single point (8 atoms, 54 k-points): 5 s on 4 vCPUs (AMD EPYC).", "Our DFT code, HSE06 single point with band energies (8 atoms, 5×5×5 k-mesh, bands at 1 k-point): 34 s on 16 vCPUs (AMD EPYC).", "Our DFT code, r²SCAN single point with band energies (8 atoms, 5×5×5 k-mesh, bands at 4 k-points): 5 s on 4 vCPUs (AMD EPYC).", "Our DFT code, r²SCAN DFPT Γ-point phonons, permittivity and Born charges with their ground state (8 atoms, 128 k-points, 432-point k-mesh for the density and further k-points of its own for the field's response): 35 s on 16 vCPUs (AMD EPYC).", "pydefect, finite-size charge corrections, 11 runs: 2 to 3 s each on 4 vCPUs (AMD EPYC), summing to 25 s.", "Its runs, timed or not, include those on the perfect crystal, and the semilocal search for the defect's structures."]}}